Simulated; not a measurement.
{"formula": "Ba5Al5Ge", "space_group": "P-6m2", "property": "Bader charges", "method": {"name": "r²SCAN, with Bader's analysis of the density", "program": "our DFT code", "known_error": "In our tests on over 100 crystals, our DFT code's and VASP's mean charges of an element differed by 0.01 e in the median, and by about 0.3 e at most, in perchlorates, where our DFT code's match a calculation with all the electrons."}, "notes": ["Sites are numbered by element in the order of the structure's list, and are given only where an element's atoms differ by 0.05 e or more.", "A Bader charge is not an oxidation state: in a salt it's usually smaller, and in an alloy it also counts how the atoms share the space.", "Our own script averages the atoms' charges, and gives any maximum of the density on a bond between two like atoms of a non-metal or metalloid to those atoms.", "Electrons between the atoms, as in an electride, count as an atom's unless the density has a maximum there."], "structure": {"cell": {"a": 5.995, "c": 11.132}, "sites": [["Ba", "1a", 0, 0, 0], ["Ba", "2h", "1/3", "2/3", 0.3211], ["Ba", "2i", "2/3", "1/3", 0.1985], ["Al", "2g", 0, 0, 0.3234], ["Al", "3k", 0.8224, 0.1776, 0.5], ["Ge", "1c", "1/3", "2/3", 0]], "relaxed_in": "r²SCAN", "starting_structure": "a calculated one from the Alexandria database"}, "values": {"mean_charges_e": {"Ba": 1.07, "Al": -0.65, "Ge": -2.1}, "charges_of_unlike_sites_e": {"Ba1": 1.1, "Ba2": 1.03, "Ba3": 1.09, "Al1": -0.89, "Al2": -0.49}, "mean_basin_volumes_Å3": {"Ba": 30.8, "Al": 27.7, "Ge": 53.9}}, "ground_state": {"method": "r²SCAN", "program": "our DFT code", "energy_above_hull_meV_per_atom": 7, "magnetic_order": "none"}, "run_times": {"this_property": ["Our DFT code, r²SCAN single point with Bader charges (11 atoms, 405 k-points): 43 s on 4 vCPUs (AMD EPYC)."]}}